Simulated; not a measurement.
{"formula": "MgCd2UO6", "space_group": "P2_1/c", "property": "orbital make-up of the electronic states", "method": {"name": "r²SCAN, with Löwdin's projections of the states", "program": "our DFT code", "known_error": "In our tests on 61 crystals, our DFT code and VASP agreed within 0.05 eV on a centre and 1 point on a share nine times in ten, but another choice of orbitals often changes a share by 10 to 60% of itself, and typically moves a centre by 0.1 eV, or by 0.3 for an early metal's d and 0.7 for a metal's p."}, "notes": ["Our DFT code projects the states on free atoms' orbitals, made orthogonal by Löwdin's method, and our own script averages over energy, so counts and shares are approximate.", "A shell's centre is the mean energy of the middle 80% of its filled states, over all its element's atoms, and its marks are the means around their 10% and 90% points. Its count includes its share of the bonds, so a formally empty shell has one too.", "What a shell has below the lowest energy that is counted, as in the 2s bands of N, O and F, is left out, so its count can be short.", "In our tests against measurement (in arXiv:1505.05245 and arXiv:2007.11150), r²SCAN put the d states of Zn and Cd 1.6 to 3.2 eV too high.", "Energies are from the valence-band top, and states are counted down to −12 eV, or −17 for Cd 4d. A shell may have gaps between its marks, so its centre is a mean and needn't be a level. Weight in a distant band can pull a mark far out, and the centre too.", "In reality the 5f states of U are much changed by spin–orbit coupling and by correlation, which are left out, so their figures are only a rough guide.", "The shares of the highest filled and the lowest empty state are means over any states that are degenerate with them. Those within 0.3 eV can differ, since a flatter band nearby can outweigh that state.", "The rest of the states lies in shells that aren't named, such as most elements' outer s, or in no orbital, as between the atoms. Most metals' empty p shells aren't projected on, so their neighbours' counts and shares take in part of that weight.", "The d shell of U is wide enough to take in part of the neighbours' states, so its weight in the filled states can be too high.", "The remaining notes are on the crystal's structure and ground state.", "Where empty 5f levels set the gap, that in r²SCAN can be far narrower than a hybrid functional's, and we haven't tested it against measurement.", "With spin–orbit coupling a gap in r²SCAN is usually too narrow, so it needn't be nearer the real one than the gap without."], "values": {"filled_shells": {"Cd 4d": {"electrons_per_atom": 9.9, "centre_eV": -6.75, "lower_mark_eV": -7.0, "upper_mark_eV": -5.5}, "U 6d": {"electrons_per_atom": 1.8, "centre_eV": -3.61, "lower_mark_eV": -5.6, "upper_mark_eV": -2.0}, "U 5f": {"electrons_per_atom": 2.5, "centre_eV": -1.94, "lower_mark_eV": -3.6, "upper_mark_eV": -0.7}, "O 2p": {"electrons_per_atom": 4.9, "centre_eV": -2.18, "lower_mark_eV": -4.5, "upper_mark_eV": -0.6}}, "shares_within_0.3_eV_of_the_valence_band_top_percent": {"O 2p": 86, "U 5f": 4, "Cd 4d": 3, "the rest": 6}, "shares_within_0.3_eV_of_the_conduction_band_bottom_percent": {"U 5f": 98, "O 2p": 1, "the rest": 1}, "shares_of_the_highest_filled_state_percent": {"O 2p": 86, "Cd 4d": 4, "U 5f": 3, "the rest": 6}, "shares_of_the_lowest_empty_state_percent": {"U 5f": 96, "O 2p": 2, "the rest": 2}}, "structure": {"cell": {"a": 5.475, "b": 5.66, "c": 9.716, "beta": 124.13}, "sites": [["Mg", "2a", 0, 0, 0], ["Cd", "4e", 0.2401, 0.0484, 0.75], ["U", "2d", 0.5, 0, 0.5], ["O", "4e", 0.1304, 0.1921, 0.4401], ["O", "4e", 0.2526, 0.6945, 0.4383], ["O", "4e", 0.3618, 0.0575, 0.2491]], "relaxed_in": "r²SCAN", "starting_structure": "a calculated one from the Alexandria database"}, "ground_state": {"method": "r²SCAN", "program": "our DFT code", "energy_above_hull_meV_per_atom": 11, "magnetic_order": "none"}, "run_times": {"this_property": ["Our DFT code, r²SCAN single point with density of states (20 atoms, 75 k-points, 700-point k-mesh for the density of states): 41 s on 16 vCPUs (Intel Xeon)."]}}